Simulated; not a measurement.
{"subject": "Diffusion of one Fe adatom on Pt(111)", "series": ["Adatoms on Pt(111), in which the adatom changes", "Fe adatoms on metals' close-packed faces, in which the substrate's metal changes"], "substrate": "The cell has Pt₆₄ and one adatom, in 11.10 × 11.10 Å at 60°, and is 22.3 Å high. It was cut from the fcc crystal (a = 3.926 Å in r²SCAN+rVV10), with close-packed rows along x, and its lowest 32 atoms are held. The clean slab was relaxed in each semilocal method, also from one random shake, which found nothing lower by over 0.02 eV. No other reconstruction was tried, whatever the real face does.", "method": {"r²SCAN+rVV10": "Plane-wave PAW in the DFT code, with a cutoff of 570 eV (the middle of a smooth one), 3 × 3 k-points centred on Γ, Gaussian smearing of 0.15 eV extrapolated to zero, and a dipole correction. Spin is collinear, with a free moment. Each site and saddle is converged to 0.03 eV/Å on DFT's own forces, and each saddle's DFT curvature along its path is negative or nearly zero, unless a doubt says otherwise. Forces had an SCF tolerance of 1e-6 eV an atom, which is looser than the default. Each energy had the default, and the program's search for lower electronic states.", "PBEsol": "Converged in the same way at its own lattice constant (-0.2%), with a cutoff of 420 eV. Its points began at r²SCAN+rVV10's, and it had no search of its own for other sites or paths.", "RPBE": "Converged in the same way at its own lattice constant (+1.7%), with a cutoff of 420 eV. Its points began at r²SCAN+rVV10's, and it had no search of its own for other sites or paths.", "search": "The learned potential PET-OMat-S v1.0.0, corrected to this case's 10 r²SCAN+rVV10 points, proposed the structures. From 6 unlike places it found 2 sites and traced 2 paths between sites, and 4 exchanges with one surface atom, of which DFT followed the lowest if it came within about 0.6 eV of the hops. Every energy here is DFT's, but which sites a saddle joins, and the stability of each point in other directions, rest on that corrected potential. An exchange that DFT didn't follow can still end far below the adatom's lowest site.", "left_out": "The energies have no zero-point or thermal part, and no spin–orbit coupling. The cell is neutral, and the surface has no defects but those named."}, "known_errors": ["Against 87 measured barriers on flat faces, mostly of metals, r²SCAN+rVV10's median error is 26% (0.08 eV), more often too high than too low, which misses our mark of 20%. Between cases that share an adatom or a substrate and differ by over 0.1 eV, it has the right order in 169 of 186 pairs, with a mean error of 47% of the mean difference. The measurements have errors too, and those of different laboratories sometimes differ severalfold. On the 67 that all three have, the median errors are 25% in r²SCAN+rVV10, 26% in PBEsol and 19% in RPBE.", "Against 26 measured adsorption energies of metal atoms, nearly all on metals, r²SCAN+rVV10's median error is 26% (0.53 eV; always guessing the measured median gives 15%), and it binds too strongly in 21. That misses our mark of 10%.", "A harder search from other starts, begun on another potential, was made for 24 random cases of this sort. It changed none of 31 barriers by over 0.03 eV, and 2 more had a value in only one of the searches. Rearranged structures are only met by chance, and it met one over 0.1 eV below the usual search's lowest in 1 of those cases. In one its lowest site was 1.6 eV (20%) higher.", "In 15 random cases on flat metals, two more layers with a finer k-mesh and more vacuum changed barriers by a mean of 0.01 eV (2% of their mean size) and at most 0.03 eV, and adsorption energies by a mean of 0.04 eV (1% or less of their mean size) and at most 0.14 eV. In 1 case the larger cell gave no barrier. In one more the two cells' lowest sites were unlike structures, 2.8 eV apart.", "In 11 random cases on flat metals, a wider cell changed barriers by a mean of 0.01 eV (3% of their mean size) and at most 0.07 eV, and adsorption energies by a mean of 0.04 eV (1% of their mean size) and at most 0.11 eV. In one more the two cells' lowest sites were unlike structures, 1.1 eV apart."], "meanings": "An adsorption energy is from the clean slab and the free atom, and is negative where the atom binds. A barrier for hopping is the highest saddle on the lowest route that was found from the adatom's lowest site to a copy of it, less that site's energy. A structure counts as rearranged, and not as a site, if an atom of the slab has left its place, or if the adatom lies over 2 Å below where it would touch the slab from above (by covalent radii).", "doubts": ["Some of these results are doubtful; see the notes after them."], "energies_eV": {"barrier for hopping, in the easiest direction": {"r²SCAN+rVV10": 0.231, "PBEsol": 0.225, "RPBE": 0.204}, "adsorption energy": {"r²SCAN+rVV10": -4.682, "PBEsol": -4.916, "RPBE": -3.896}}, "agreement_between_methods": ["The barrier for hopping spans 0.027 eV among these 3 methods, or 12% of their mean size.", "The adsorption energy spans 1.020 eV among these 3 methods, or 23% of their mean size.", "They agree on the sign of each energy that more than one of them gives."], "rates_per_second": {"about": "At 25, 100, 250 and 400 °C, for crossing one copy of that saddle from the site that its barrier counts from, by transition-state theory with no tunnelling or recrossing. Every method takes r²SCAN+rVV10's prefactors, which treat the adatom alone, on a held slab, as a quantum harmonic oscillator. The prefactors haven't been checked against measurements, and an error of 0.1 eV in a barrier changes a rate 49-fold at 25 °C and 5.6-fold at 400 °C.", "hopping, in the easiest direction": {"prefactor": "3.4e12, 3.4e12, 3.4e12, 3.4e12 (from vibrations of 4.5, 4.5 and 7.2 THz at the site, and 6.0 and 7.3 THz across the saddle)", "r²SCAN+rVV10": "4.2e8, 2.6e9, 2.0e10, 6.3e10", "PBEsol": "5.3e8, 3.1e9, 2.3e10, 7.0e10", "RPBE": "1.2e9, 5.9e9, 3.7e10, 1.0e11", "fastest_over_slowest": "2.9, 2.3, 1.8, 1.6"}}, "routes_in_r²SCAN+rVV10": {"barrier for hopping, in the easiest direction": "Routes of this height span the whole plane. On the corrected potential one of them has 2 moves, of 1.6 and 1.6 Å, and advances by (1.4, -2.4) Å."}, "sites_and_saddles_in_r²SCAN+rVV10": {"lowest site": {"place": "an fcc hollow (above no atom of the second layer)", "nearest_neighbours_A": "3 Pt at 2.39", "height_over_the_clean_slab's_outermost_atom_A": 1.74, "most_displaced_atom_of_the_slab": "Pt, by 0.13 Å", "adatom's_Bader_charge_e": 0.82, "adatom's_Hirshfeld_moment_muB": 3.66, "cell's_moment_muB": 7.8, "change_in_the_work_function_eV": -0.8, "atoms_around_the_adatom_A": "Fe 0.00 0.00 0.00; Pt 1.48 -0.86 -1.67; Pt 0.00 1.71 -1.67; Pt -1.48 -0.86 -1.67; Pt 2.79 1.61 -1.73; Pt 0.00 -3.22 -1.73; Pt -2.79 1.61 -1.73"}, "saddle of the hop": {"energy_over_the_lowest_site_eV": 0.231, "place": "a bridge", "nearest_neighbours_A": "2 Pt at 2.33", "height_over_the_clean_slab's_outermost_atom_A": 1.72, "most_displaced_atom_of_the_slab": "Pt, by 0.18 Å", "adatom's_Bader_charge_e": 0.82, "adatom's_Hirshfeld_moment_muB": 3.68, "cell's_moment_muB": 7.07, "change_in_the_work_function_eV": -0.79, "adatom's_rough_share_of_the_motion_along_the_path": 0.92, "atoms_around_the_adatom_A": "Fe 0.00 0.00 0.00; Pt 0.77 -1.37 -1.73; Pt -0.80 1.35 -1.73; Pt 2.01 1.16 -1.60; Pt -2.04 -1.18 -1.59; Pt 0.67 0.39 -3.96; Pt 3.49 -1.22 -1.72; Pt 0.69 3.64 -1.72; Pt -0.72 -3.65 -1.71; Pt -3.52 1.21 -1.71"}, "other site 1": {"energy_over_the_lowest_site_eV": 0.033, "place": "an hcp hollow (above an atom of the second layer)", "nearest_neighbours_A": "3 Pt at 2.38", "height_over_the_clean_slab's_outermost_atom_A": 1.73, "most_displaced_atom_of_the_slab": "Pt, by 0.11 Å", "adatom's_Bader_charge_e": 0.83, "adatom's_Hirshfeld_moment_muB": 3.72, "cell's_moment_muB": 8.04, "change_in_the_work_function_eV": -0.8, "atoms_around_the_adatom_A": "Fe 0.00 0.00 0.00; Pt 1.47 0.85 -1.67; Pt 0.00 -1.70 -1.67; Pt -1.47 0.85 -1.67; Pt 0.00 3.22 -1.73; Pt 2.79 -1.61 -1.73; Pt -2.79 -1.61 -1.73; Pt 0.00 0.00 -3.96"}}, "clean_surface": {"work_function_eV": {"r²SCAN+rVV10": 5.83, "PBEsol": 5.81, "RPBE": 5.55}, "top_layer's_d_band_centre_from_the_Fermi_level_eV": {"r²SCAN+rVV10": {"Pt": -2.36}}}, "free_atom": {"moment_muB": {"r²SCAN+rVV10": 4.0, "PBEsol": 4.0, "RPBE": 4.0}}, "notes_on_the_results": {"doubts": ["For the clean slab, the program warned in r²SCAN+rVV10 that it couldn't rule out a lower magnetic state."]}, "run_times": ["r²SCAN+rVV10 relaxation of a bulk metal in the DFT code (1 atoms): 10 s on 8 vCPUs (AMD EPYC).", "r²SCAN+rVV10 relaxation of a clean slab (64 atoms): 1,161 s on 16 vCPUs (AMD EPYC).", "search for sites and paths on the learned potential PET-OMat-S v1.0.0 (65 atoms): 95 s on 8 vCPUs (AMD EPYC).", "r²SCAN+rVV10 single points that steer the search in the DFT code, 3 runs (65 atoms): 17 to 27 s each on one H100.", "search for sites and paths on the learned potential PET-OMat-S v1.0.0, corrected to the DFT points so far, 2 runs (65 atoms): 104 to 105 s each on 8 vCPUs (AMD EPYC, Intel Xeon).", "r²SCAN+rVV10 points that settle a minimum, and its search for lower states, in the DFT code, 2 runs (65 atoms): 41 to 53 s each on one H100.", "r²SCAN+rVV10 points that settle a saddle, and its search for lower states, in the DFT code (65 atoms): 51 s on one H100.", "r²SCAN+rVV10 single point of a clean slab, with the search for lower states, in the DFT code (64 atoms): 1,027 s on 16 vCPUs (AMD EPYC).", "r²SCAN+rVV10 states of a free atom in the DFT code (1 atoms): 213 s on 8 vCPUs (AMD EPYC).", "r²SCAN+rVV10 single points for the adatom's vibrations in the DFT code, 2 runs (65 atoms): 42 to 43 s each on one H100.", "PBEsol relaxation of a bulk metal in the DFT code (1 atoms): 7 s on 8 vCPUs (AMD EPYC).", "PBEsol relaxation of a clean slab, 2 runs (64 atoms): 21 to 217 s each on 16 vCPUs (AMD EPYC).", "PBEsol single point of a clean slab, with the search for lower states, in the DFT code (64 atoms): 193 s on 16 vCPUs (AMD EPYC).", "PBEsol states of a free atom in the DFT code (1 atoms): 20 s on 8 vCPUs (AMD EPYC).", "PBEsol points that settle a minimum, and its search for lower states, in the DFT code, 2 runs (65 atoms): 26 to 29 s each on one H100.", "PBEsol points that settle a saddle, and its search for lower states, in the DFT code (65 atoms): 30 s on one H100.", "RPBE relaxation of a bulk metal in the DFT code (1 atoms): 8 s on 8 vCPUs (AMD EPYC).", "RPBE relaxation of a clean slab, 2 runs (64 atoms): 15 to 217 s each on 16 vCPUs (AMD EPYC).", "RPBE single point of a clean slab, with the search for lower states, in the DFT code (64 atoms): 237 s on 16 vCPUs (AMD EPYC).", "RPBE states of a free atom in the DFT code (1 atoms): 76 s on 8 vCPUs (AMD EPYC).", "RPBE points that settle a minimum, and its search for lower states, in the DFT code, 2 runs (65 atoms): 26 to 28 s each on one H100.", "RPBE points that settle a saddle, and its search for lower states, in the DFT code (65 atoms): 35 s on one H100."]}